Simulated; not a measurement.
{"formula": "RbNaCd3S4", "space_group": "Cm", "property": "electric field gradients and quadrupole couplings", "method": {"name": "r²SCAN+rVV10", "program": "dft", "known_error": "In our tests on 74 crystals, 83 quadrupole couplings of various elements lay typically 10% from the measured ones, and within 25% four times in five, though small ones can be far off."}, "notes": ["The gradients are for atoms at rest. Vzz is the tensor's principal value of largest size. A coupling is the size of eQVzz/h, for the isotope's tabulated quadrupole moment Q (Stone, IAEA, INDC(NDS)-0833, 2021). A site's number counts its element's sites in the structure's order.", "The remaining notes are on the crystal's structure and ground state.", "The gap in r²SCAN+rVV10 is typically 20 to 30% too narrow, by our tests."], "caution": "Some of these results are doubtful; see the notes after them.", "values": {"sites": {"Rb": {"Vzz_1e21_V_per_m2": 3.32, "asymmetry": 0.78, "isotope": "87Rb", "quadrupole_coupling_size_MHz": 10.7, "highest_NQR_line_MHz": 5.88}, "Na": {"Vzz_1e21_V_per_m2": 1.59, "asymmetry": 0.33, "Vzz_axis": "towards a neighbouring S", "isotope": "23Na", "quadrupole_coupling_size_MHz": 3.99, "highest_NQR_line_MHz": 2.03}, "Cd1": {"Vzz_1e21_V_per_m2": 7.74, "asymmetry": 0.82}, "Cd2": {"Vzz_1e21_V_per_m2": 15.4, "asymmetry": 0.18}, "Cd3": {"Vzz_1e21_V_per_m2": 4.63, "asymmetry": 0.39}, "S1": {"Vzz_1e21_V_per_m2": 4.63, "asymmetry": 0.11, "isotope": "33S", "quadrupole_coupling_size_MHz": 7.76, "highest_NQR_line_MHz": 3.89}, "S2": {"Vzz_1e21_V_per_m2": -4.9, "asymmetry": 0.1, "isotope": "33S", "quadrupole_coupling_size_MHz": 8.23, "highest_NQR_line_MHz": 4.12}, "S3": {"Vzz_1e21_V_per_m2": 12.1, "asymmetry": 0.18, "isotope": "33S", "quadrupole_coupling_size_MHz": 20.4, "highest_NQR_line_MHz": 10.2}, "S4": {"Vzz_1e21_V_per_m2": -3.92, "asymmetry": 0.48, "isotope": "33S", "quadrupole_coupling_size_MHz": 6.58, "highest_NQR_line_MHz": 3.42}}}, "structure": {"cell": {"a": 15.015, "b": 4.164, "c": 10.687, "beta": 134.85}, "sites": [["Rb", "2a", 0, 0, 0], ["Na", "2a", 0.1677, 0, 0.8038], ["Cd", "2a", 0.3771, 0, 0.5653], ["Cd", "2a", 0.6371, 0, 0.4484], ["Cd", "2a", 0.8162, 0, 0.1709], ["S", "2a", 0.239, 0, 0.6342], ["S", "2a", 0.4123, 0, 0.1661], ["S", "2a", 0.5914, 0, 0.8627], ["S", "2a", 0.7804, 0, 0.3698]], "relaxed_in": "r²SCAN+rVV10", "starting_structure": "a calculated one, made by putting other elements into a structure from the Materials Project or the Crystallography Open Database and relaxing it with the learned potential PET-OMat"}, "ground_state": {"method": "r²SCAN+rVV10", "program": "dft", "energy_above_hull_meV_per_atom": 32, "magnetic_order": "none"}, "notes_on_the_results": {"notes": ["Where the asymmetry is near 1, Vzz's sign and axis say little."]}, "run_times": {"this_property": ["r²SCAN+rVV10 single point with electric field gradients (9 atoms, 160 k-points): 49 s on 4 vCPUs (Intel Xeon)."]}}